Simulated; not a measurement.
{"formula": "BaWO4", "space_group": "P2_1/c", "property": "point defect", "of": {"defect": "interstitial W"}, "method": {"name": "DD-RSH-CAM supercell at one k-point, with the atoms held where r²SCAN left them after a search in PBEsol, and corrected for its size", "program": "VASP 6.6.1, with our DFT code for the band gap and the permittivities, and pydefect 0.10.1 for the correction", "known_error": "This sort of defect wasn't checked systematically, but donors' levels deeper than 0.1 eV were 0.4 eV from measured ones on average, and anion vacancies' 0.2 eV."}, "notes": ["Charges from +6 to −2 were calculated, in a supercell of 96 atoms whose images lie 10.4 Å apart. There, at one mean-value k-point, away from Γ, VASP relaxed 27 defect structures with PBEsol, and then, with r²SCAN, the best at each charge that the defect held. A relaxation stops, often at its first step in the second functional, once it is predicted to gain under 4 meV more in the first or 8 meV in the second, and that gain is counted. One that runs out of steps may have up to 50 meV left. The size correction (after Kumagai and Oba) uses a static permittivity of 13.5 to 18.4 by axis.", "Each charge's spin was chosen at a k-point that splits degenerate levels, and in PBEsol unless another came close there, so a higher one may be the true one. Only its likeliest places were calculated, so a lower one may have been missed. Only the nearest neighbours are listed, so longer bonds may be left out.", "The remaining notes are on the crystal's structure and ground state.", "A real form can lie above another if it is made at high pressure or temperature. DFT can also misrank two forms, as r²SCAN puts rutile above anatase, and hcp Co above bcc.", "In a wide-gap oxide of Ti, V, Nb, Ta, Mo or W, the gap in r²SCAN is typically 0 to 15% below the measured edge of absorption, by our tests."], "caution": "Some of these results are doubtful; see the notes after them.", "values": {"host_band_gap_eV": 6.54, "stable_charges": null, "transition_levels": [{"charges": "+6/+5", "above_valence_band_eV": 3.06, "below_conduction_band_eV": 3.48}, {"charges": "+5/+1", "above_valence_band_eV": null, "below_conduction_band_eV": null}, {"charges": "+1/0", "above_valence_band_eV": 4.9, "below_conduction_band_eV": 1.64}, {"charges": "0/-1", "above_valence_band_eV": 5.54, "below_conduction_band_eV": 1.0}]}, "structure": {"cell": {"a": 7.513, "b": 7.168, "c": 14.758, "beta": 116.23}, "sites": [["Ba", "4e", -0.0002, 0.1539, 0.1574], ["Ba", "4e", 0.4969, 0.5633, 0.8536], ["W", "4e", 0.0112, 0.1563, 0.4186], ["W", "4e", 0.4269, 0.5546, 0.5838], ["O", "4e", 0.1237, 0.0736, 0.5746], ["O", "4e", 0.1437, 0.7515, 0.7056], ["O", "4e", 0.1606, 0.1358, 0.974], ["O", "4e", 0.1779, 0.0232, 0.3875], ["O", "4e", 0.2235, 0.7264, 0.5465], ["O", "4e", 0.3797, 0.0856, 0.1718], ["O", "4e", 0.374, 0.1885, 0.83], ["O", "4e", 0.4223, 0.635, 0.4464]], "relaxed_in": "r²SCAN", "starting_structure": "a calculated one from the Materials Project"}, "ground_state": {"method": "r²SCAN", "program": "our DFT code", "energy_above_hull_meV_per_atom": 35, "magnetic_order": "none"}, "notes_on_the_results": {"notes": ["VASP then ran DD-RSH-CAM on nine of the defect's structures and on the perfect cell, with the atoms held. Those are the states that were stable in r²SCAN or might become so, with any other spin that lay lowest in PBEsol but that neither of the two could hold, and the hybrid hasn't tested any other charge. The valence-band top is the perfect cell's highest level, moved by r²SCAN's step from its k-point to the true top, and the gap of 6.5 eV is DD-RSH-CAM's by our DFT code. These values leave out spin–orbit coupling, which narrows the ground state's gap by 0.06 eV. DD-RSH-CAM's share of exact exchange falls from 100% at short range to 25% at long range, which is the inverse of the crystal's electronic permittivity, and is half way between at 0.3 Å. Where a band edge is made of d levels whose shell isn't full, DD-RSH-CAM's gap can be far too wide: by 1 to 3 eV in the monoxides from MnO to NiO (Liu et al., 2020, J. Phys.: Condens. Matter 32, 015502). In our tests it is 0.7 eV too wide in TiO₂, whose shell is empty, and in LiCoO₂, whose cobalt has no moment, it is 6.5 eV where HSE06 gives 4.2.", "The study in r²SCAN has these doubts. The closed shell at a charge of +4 came out unstable beside a stable open one, from whose structure it wasn't started. So a lower form or spin of it may have been missed, and its energy and levels aren't settled. The hybrid ran only on its structures, so a level beside a charge of +4 isn't settled here either.", "As the Fermi level rises through the gap, the defect's charge seems to go from +6 to +5, then +1, then 0, then −1. (+6/+5) lies 3.06 eV above the valence-band top and 3.48 eV below the conduction-band bottom. (+5/+1) isn't settled, and came out 4.08 eV above the valence-band top and 2.46 eV below the conduction-band bottom. It takes more than one electron at once (negative U), and there the charge +4 lies 0.42 eV higher, +3 lies 0.19 eV higher and +2 lies 0.10 eV higher. (+1/0) lies 4.90 eV above the valence-band top and 1.64 eV below the conduction-band bottom. (0/−1) lies 5.54 eV above the valence-band top and 1.00 eV below the conduction-band bottom.", "Counting from the valence-band top, the study from r²SCAN's energies, in HSE06's gap of 5.1 eV, has (+6/+5) at 2.41 eV; (+5/+3) at 3.23 eV; (+3/+2) at 3.23 eV; (+2/+1) at 3.32 eV; (+1/0) at 4.15 eV; (0/−1) at 4.58 eV. That puts (+6/+5) 2.72 eV, (+5/+3) 1.91 eV, (+3/+2) 1.91 eV, (+2/+1) 1.81 eV, (+1/0) 0.99 eV and (0/−1) 0.55 eV below HSE06's conduction-band bottom. Not all of that study's levels are settled.", "At a charge of +5, with one unpaired electron and 79% of the atoms' spin on one W, it has 5 O at 1.80 to 2.01 Å, and one Ba atom has moved 1.7 Å away from it. At a charge of +6, it has 5 O at 1.78 to 1.95 Å, and one Ba atom has moved 1.7 Å away from it. At a charge of +1, with one unpaired electron and 69% of the atoms' spin on two W, it has 5 O at 1.94 to 2.09 Å, and one O atom has moved 2.6 Å towards it. At a charge of 0, with two unpaired electrons and 75% of the atoms' spin on three W, it has 5 O at 1.96 to 2.10 Å, and one O atom has moved 2.6 Å towards it. At a charge of −1, with one unpaired electron and 71% of the atoms' spin on one W, it has 5 O at 1.98 to 2.11 Å, and one O atom has moved 2.6 Å towards it.", "At a charge of 0, DD-RSH-CAM leaves a force of 2.0 eV/Å, net of any in the perfect cell, on an atom, so that state might gain up to some tenths of an eV by relaxing.", "Where W has a partly filled d or f shell, its levels are less sure, since its structures and spins come from semilocal functionals, and a hybrid too can misplace such a shell. At a charge of +6 the correction for the cell's size is 3.2 eV. It takes the charge as a point, and hasn't been tested here at so high a charge, so what rests on that state is less sure than usual.", "In r²SCAN another spin lay about as low at a charge of +2. The hybrid may not have been run with that spin, so such a charge may be more stable than it seems here.", "In the study in r²SCAN, the last electron at a charge of −1 is bound hardly more deeply, if at all, than one that traps itself in the perfect crystal, which gains 0.61 eV with its self-interaction avoided. So it may belong or pass to the host, and that charge may not be stable.", "The remaining notes are on the crystal's structure and ground state.", "The crystal lies 35 meV per atom above another structure of this formula, one from the Materials Project in space group I4_1/a."]}, "run_times": {"this_property": ["Our DFT code, r²SCAN DFPT permittivity and Born charges with their ground state (48 atoms, 18 k-points, further k-points of its own for the field's response): 41 s on 16 vCPUs (AMD EPYC).", "Our DFT code, RPA@r²SCAN dielectric matrix at one q-point with its ground state (48 atoms, 2 k-points, 2,974 empty bands, 100 eV screening cutoff): 6.6 min on 16 vCPUs (AMD EPYC).", "Our DFT code, DD-RSH-CAM single point (48 atoms, 8 k-points): 2.5 min on 32 vCPUs (AMD EPYC).", "Our DFT code, DD-RSH-CAM's screened stand-in single point with band energies (48 atoms, 8 k-points, bands at 1 k-point): 4.0 min on 32 vCPUs (AMD EPYC).", "Our DFT code, r²SCAN single point (48 atoms, 18 k-points): 12 s on 16 vCPUs (AMD EPYC).", "Our DFT code, HSE06 single point with band energies (48 atoms, 8 k-points, bands at 1 k-point): 2.3 min on 32 vCPUs (AMD EPYC).", "Our DFT code, r²SCAN single point with band energies (48 atoms, 32 k-points, bands at 4 k-points): 16 s on 16 vCPUs (AMD EPYC).", "Our DFT code, r²SCAN DFPT Γ-point phonons, permittivity and Born charges with their ground state (48 atoms, 18 k-points, further k-points of its own for the field's response): 4.6 min on 16 vCPUs (AMD EPYC).", "pydefect, finite-size charge corrections, 39 runs: 2 to 5 s each on 4 vCPUs, summing to 1.8 min.", "Its runs, timed or not, include those on the perfect crystal, and the semilocal search for the defect's structures."]}}